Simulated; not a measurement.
{"formula": "GaO", "space_group": "Imm2", "property": "phonon spectrum", "method": {"name": "harmonic phonons by finite displacements in r²SCAN", "program": "The DFT code for the forces and phonopy 4.13 for the interpolation, with our own scripts for the force constants and sums", "known_error": "In our tests of r²SCAN on insulators without moments, the highest optical frequency at Γ, without any longitudinal shift, was typically 1.3% from the measured one (91 crystals) and the entropy at 298 K 1.2% (62), with nine in ten within about 6 and 4%, but one soft polar mode was 30% too low."}, "notes": ["The force constants are from frozen waves at 12 distinct wavevectors, on a superlattice that is at least 11 Å across.", "The LO–TO splitting is from Born charges and ε∞ found by perturbation theory with r²SCAN.", "The optical frequencies at Γ are without the shift of the longitudinal modes.", "The sums over the modes are given whether or not the crystal survives to each temperature, and leave out anharmonicity and thermal expansion.", "An instability between the calculated wavevectors could be missed, as could a weak one to a uniform strain.", "The Debye temperature is that of a Debye spectrum with the same mean frequency, and can lie far from the usual one, which rests on the sound waves.", "The dispersion's lines are in the reciprocal axes of the conventional cell, and run from Γ up to the wave that doubles the primitive cell. A point with * is interpolated, which is least sure for the lowest branches, and can make a real mode imaginary. At ζ = 0 the longitudinal modes have their shift for that direction.", "Wavevectors q are in the reciprocal axes of the conventional cell. After ≡ comes the shortest equivalent one.", "The remaining notes are on the crystal's structure and ground state.", "The crystal lies 37 meV per atom above another structure of this formula, one from our own calculations in space group Pbca.", "The gap in r²SCAN is typically 20 to 30% too narrow, by our tests."], "caution": "Some of these results are doubtful; see the notes after them.", "values": {"has_imaginary_modes": null, "highest_frequency_cm-1": 732, "optical_frequencies_at_gamma_cm-1": [143, 158, 267, 321, 346, 516, 553, 565, 645], "highest_longitudinal_frequency_at_gamma_cm-1": 722, "frequencies_at_zone_boundary_cm-1": {"q = (0, 0, 1) ≡ (0, 1, 0)": [19, 80, 136, 155, 217, 262, 277, 391, 513, 551, 567, 732], "q = (0, 1/2, 1/2)": [44, 103, 132, 183, 195, 221, 322, 370, 534, 536, 622, 713], "q = (1/2, 0, 1/2)": [112, 132, 151, 188, 229, 284, 336, 336, 549, 553, 638, 673], "q = (1/2, 1/2, 0)": [117, 162, 175, 216, 220, 276, 324, 330, 596, 600, 605, 649]}, "dispersion_cm-1": {"(ζ, 0, 0)": {"ζ = 0": [0, 0, 0, 143, 158, 267, 321, 346, 553, 565, 645, 662], "ζ = 1/4*": [72, 91, 143, 194, 204, 258, 314, 335, 564, 577, 637, 657], "ζ = 1/2": [129, 147, 179, 197, 236, 276, 324, 330, 594, 598, 607, 650], "ζ = 3/4*": [119, 145, 175, 182, 223, 267, 279, 356, 558, 590, 592, 688], "ζ = 1": [19, 80, 136, 155, 217, 262, 277, 391, 513, 551, 567, 732]}, "(0, ζ, 0)": {"ζ = 0": [0, 0, 0, 143, 158, 278, 346, 378, 516, 553, 565, 722], "ζ = 1/4*": [25, 25, 51, 151, 156, 276, 338, 381, 515, 553, 565, 723], "ζ = 1/2": [32, 50, 100, 150, 174, 271, 319, 386, 515, 552, 566, 727], "ζ = 3/4*": [25, 70, 139, 141, 201, 265, 293, 389, 514, 551, 567, 730], "ζ = 1": [19, 80, 136, 155, 217, 262, 277, 391, 513, 551, 567, 732]}, "(0, 0, ζ)": {"ζ = 0": [0, 0, 0, 158, 160, 267, 321, 354, 516, 553, 645, 709], "ζ = 1/4*": [39, 50, 92, 153, 182, 244, 330, 359, 523, 548, 640, 710], "ζ = 1/2": [87, 104, 132, 156, 192, 223, 327, 372, 535, 535, 621, 716], "ζ = 3/4*": [94, 98, 131, 148, 198, 252, 299, 386, 521, 546, 587, 726], "ζ = 1": [19, 80, 136, 155, 217, 262, 277, 391, 513, 551, 567, 732]}}, "density_of_states": {"bin_width_cm-1": 40, "percent_of_modes": [0, 4, 8, 11, 10, 9, 6, 5, 10, 2, 0, 0, 0, 10, 8, 7, 4, 4, 0]}, "mean_frequency_cm-1": 341, "mean_frequency_by_element_cm-1": {"Ga": 224, "O": 458}, "debye_temperature_of_the_mean_frequency_K": 654, "widest_gap_cm-1": 122, "branch_groups": [{"branches": 8, "range_cm-1": [0, 391], "kinetic_energy_percent": {"Ga": 70, "O": 30}}, {"branches": 4, "range_cm-1": [513, 732], "kinetic_energy_percent": {"O": 91}}], "zero_point_energy_meV_per_atom": 63.4, "vibrational_free_energy_meV_per_atom": {"50 K": 63, "100 K": 61, "200 K": 51, "298 K": 33, "600 K": -58, "1000 K": -235}, "vibrational_entropy_J_per_K_mol_atoms": {"50 K": 1.5, "100 K": 5.5, "200 K": 14.0, "298 K": 21.0, "600 K": 36.1, "1000 K": 48.3}, "isochoric_heat_capacity_J_per_K_mol_atoms": {"50 K": 3.3, "100 K": 8.8, "200 K": 15.7, "298 K": 19.4, "600 K": 23.2, "1000 K": 24.3}, "isochoric_specific_heat_at_298_K_J_per_g_K": 0.452, "mean_on_site_force_constant_N_per_m": {"Ga": 276, "O": 234}, "rms_displacement_along_one_axis_at_298_K_Å": null, "rms_displacement_along_one_axis_at_0_K_Å": null, "rms_displacement_by_axis_at_298_K_Å": null}, "structure": {"cell": {"a": 3.082, "b": 8.15, "c": 4.87}, "sites": [["Ga", "4d", 0, 0.1488, 0], ["O", "4d", 0, 0.2507, 0.3504]], "relaxed_in": "r²SCAN", "starting_structure": "a calculated one from the Alexandria database"}, "ground_state": {"method": "r²SCAN", "program": "dft", "energy_above_hull_meV_per_atom": 37, "magnetic_order": "none"}, "notes_on_the_results": {"notes": ["The zone's boundary is listed only where a wave doubles the cell. The softest mode there has 56% of its kinetic energy on Ga and 44% on O, and moves the atoms mostly along c. O moves furthest.", "A mode at Γ or on the zone's boundary is too soft, beside the calculation's noise, to be sure of its frequency or that it's real, so the displacements are unsettled and may be far off, and the sums at 50 to 200 K are less sure than the rest."]}, "run_times": {"this_property": ["r²SCAN single point, 33 runs: from 9 s (4 atoms, 512 k-points) to 23 s (8 atoms, 256 k-points) on 4 vCPUs (AMD EPYC), summing to 8.8 min.", "r²SCAN single point, 38 runs (16 atoms, 128 k-points): 11 to 17 s each on 16 vCPUs (AMD EPYC), summing to 8.5 min.", "r²SCAN DFPT permittivity and Born charges with their ground state (4 atoms, 240 k-points, further k-points of its own for the field's response): 29 s on 4 vCPUs (AMD EPYC).", "phonopy, phonon spectrum and thermal properties from given force constants (4 atoms): 2 s on 4 vCPUs (Intel Xeon).", "phonopy, phonon density of states from given force constants (4 atoms): 2 s on 4 vCPUs (Intel Xeon).", "phonopy, phonon dispersion from given force constants (4 atoms): 1 s on 4 vCPUs (Intel Xeon).", "Together these used 2.9 vCPU-hours."]}}